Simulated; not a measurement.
{"formula": "ZrW2Mn9", "space_group": "R-3m", "property": "Bader charges", "method": {"name": "r²SCAN, with Bader's analysis of the density", "program": "our DFT code", "known_error": "In our tests on over 100 crystals, our DFT code's and VASP's mean charges of an element differed by 0.01 e in the median, and by about 0.3 e at most, in perchlorates, where our DFT code's match a calculation with all the electrons."}, "notes": ["Sites are numbered by element in the order of the structure's list, and are given only where an element's atoms differ by 0.05 e or more.", "A range is over the atoms of one site, which the magnetic order or its distortion makes unlike.", "A Bader charge is not an oxidation state: in a salt it's usually smaller, and in an alloy it also counts how the atoms share the space.", "Our own script averages the atoms' charges, and gives any maximum of the density on a bond between two like atoms of a non-metal or metalloid to those atoms.", "Electrons between the atoms, as in an electride, count as an atom's unless the density has a maximum there.", "The values leave out spin–orbit coupling.", "The remaining notes are on the crystal's structure and ground state.", "r²SCAN can give a metal moments that are too large, or that the real one lacks, and can choose the wrong order.", "r²SCAN's large moments on Mn made several metals' volumes over 5% too large in our tests."], "caution": "The crystal's structure or ground state is in some doubt; see the notes after the results.", "values": {"mean_charges_e": {"Zr": 1.5, "W": -0.01, "Mn": -0.16}, "charges_of_unlike_sites_e": {"Mn1": -0.12, "Mn2": -0.33, "Mn3": {"from": -0.14, "to": -0.06}}, "mean_basin_volumes_Å3": {"Zr": 14.6, "W": 18.3, "Mn": 12.9}}, "structure": {"cell": {"a": 4.918, "c": 23.913}, "sites": [["Zr", "3a", 0, 0, 0], ["W", "6c", 0, 0, 0.1438], ["Mn", "3b", 0, 0, 0.5], ["Mn", "6c", 0, 0, 0.3374], ["Mn", "18h", 0.1614, 0.8386, 0.246]], "relaxed_in": "r²SCAN", "starting_structure": "a calculated one from the Alexandria database"}, "ground_state": {"method": "r²SCAN", "program": "our DFT code", "energy_above_hull_meV_per_atom": 158, "magnetic_order": "antiferromagnetic"}, "notes_on_the_results": {"notes": ["The remaining notes are on the crystal's structure and ground state.", "In its magnetic order, a distortion strains the crystal by up to 0.9% and shifts atoms by up to 0.07 Å, which is averaged out in the structure that is given."]}, "run_times": {"this_property": ["Our DFT code, r²SCAN single point with Bader charges (24 atoms, 270 k-points, spin-polarised): 2.0 min on 16 vCPUs (AMD EPYC)."]}}